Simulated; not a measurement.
{"formula": "RaPb3O4", "space_group": "P-62c", "property": "spin–orbit splittings at the band edges", "method": {"name": "r²SCAN with spin–orbit coupling", "program": "dft", "known_error": "In our tests on 11 semiconductors with no atom heavier than tellurium, r²SCAN's split-off energies were typically 5% under the measured ones (in Carrier and Wei, arXiv:cond-mat/0403409), while its gaps are usually too narrow, and its spin splittings have had only one test against measurement (Sakano et al., arXiv:1205.3005)."}, "notes": ["The bands, and so the gap, were made self-consistent with spin–orbit coupling, with no atom moved.", "The remaining notes are on the crystal's structure and ground state.", "Nearly all the compounds of Ra from which the hull is built are copies of like elements' compounds, so a missing competing phase is likelier than usual.", "The gap in r²SCAN is typically 20 to 30% too narrow, by our tests."], "structure": {"cell": {"a": 8.006, "c": 6.303}, "sites": [["Ra", "2c", "1/3", "2/3", 0.25], ["Pb", "6h", 0.3481, 0.1647, 0.25], ["O", "2d", "2/3", "1/3", 0.25], ["O", "6g", 0.3916, 0, 0]], "relaxed_in": "r²SCAN", "starting_structure": "a guess, made by putting other elements into another crystal's structure, with its cell estimated from like compounds, by learned potentials and a fit to DFT's volumes"}, "values": {"r²SCAN_gap_without_the_coupling_eV": 2.42, "r²SCAN_gap_with_the_coupling_eV": 2.35, "valence_top_at": "Γ", "conduction_bottom_at": "Γ", "valence_spin_splitting_meV": 1, "valence_spin_splitting_coefficient_α_eV_Å": "under 0.05", "conduction_spin_splitting_meV": 0, "conduction_spin_splitting_coefficient_α_eV_Å": "under 0.05"}, "ground_state": {"method": "r²SCAN", "program": "dft", "energy_above_hull_meV_per_atom": 0, "magnetic_order": "none"}, "notes_on_the_results": {"notes": ["Without the coupling, neither edge is a threefold level that lies clear of the other bands, so no split-off energy is given.", "Spins at the valence edge: the band's two branches lie within 1 meV of each other. Near Γ they have no splitting that is linear in k, or one with a coefficient under 0.05 eV Å. The fit gives about 0.035, which is too small to be resolved here.", "Spins at the conduction edge: the band's two branches lie within 1 meV of each other. Near Γ they have no splitting that is linear in k, or one with a coefficient under 0.05 eV Å."]}, "run_times": {"this_property": ["r²SCAN+SOC single point with band energies (16 atoms, 36 k-points, with a search for the band edges over many further k-points): 6.7 min on 16 vCPUs (Intel Xeon)."]}}